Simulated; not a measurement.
{"formula": "CsSmCdSe3", "space_group": "Cmcm", "property": "the band gap in LAK, TASK, mTASK or HLE17, semilocal stand-ins for a hybrid", "method": {"name": "a meta-GGA made for gaps, starting from the crystal as relaxed in r²SCAN+rVV10", "program": "VASP 6.6.1", "settings": {"functional": "HLE17"}, "run_in": "HLE17", "in_general": "Each meta-GGA is self-consistent on the ground state's structure and magnetic order, without spin–orbit coupling. In our tests against measured gaps, mean errors for s–p semiconductors and wide-gap insulators were: TASK +0.1 and −0.5 eV, mTASK +0.4 and +0.5, LAK −0.2 and −2.4, HLE17 −0.3 and −1.7, and r²SCAN −0.6 and −2.5. All were low for oxides with empty d shells, and TASK averaged −0.7 in oxides and fluorides. VASP gives the levels, and our own scripts find the band edges. Any check in GPAW calls Libxc through a wrapper of our own for LAK and HLE17, and makes some of its PAW files afresh.", "caveats": ["HLE17's authors scaled its exchange and correlation empirically, partly to match semiconductors' measured band gaps, and this crystal may have been among those used.", "Our PAW files hold the 4f electrons of Sm in the core, as those of a trivalent ion, so its 4f moments and levels are left out unless a method treats that shell by name."]}, "structure": {"cell": {"a": 4.306, "b": 15.795, "c": 11.225}, "sites": [["Cs", "4c", 0, 0.2572, 0.25], ["Sm", "4a", 0, 0, 0], ["Cd", "4c", 0, 0.5419, 0.25], ["Se", "4c", 0, 0.9399, 0.25], ["Se", "8f", 0, 0.3771, 0.5483]], "relaxed_in": "r²SCAN+rVV10", "starting_structure": "a measured one from the Crystallography Open Database"}, "values": {"band_gap_in_HLE17_in_eV": 2.82, "excess_of_the_least_direct_gap_over_the_band_gap_in_HLE17_in_eV": 0}, "notes_on_the_results": {"notes": ["Band gap in HLE17, by VASP, on the structure that r²SCAN+rVV10 gave: 2.82 eV, direct, at Γ.", "Band gap in r²SCAN+rVV10 itself, by our DFT code in the ground state: 2.56 eV, direct, at Γ."]}, "run_times": {"this_calculation": ["VASP, HLE17 ground state and band-edge search (12 atoms, 24 k-points): 4.2 min on 16 vCPUs (AMD EPYC)."]}}